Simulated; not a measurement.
{"subject": "Diffusion of W's own atoms along the Σ9 (221)[1-10] symmetric tilt boundary of W (bcc)", "series": ["Solutes and the host's own atoms diffusing along the Σ9 (221)[1-10] symmetric tilt boundary of W (bcc), in which the moving element changes", "Diffusion of the host's own atoms along grain boundaries of W (bcc), in which the boundary changes", "Diffusion of the host's own atoms along the Σ9 (221)[1-10] symmetric tilt boundary of metals, in which the host changes"], "method": "Plane-wave PAW r²SCAN, at a cutoff of 330 eV, with no spin–orbit coupling, zero-point energy, tunnelling or entropy. The periodic cell has 148 sites and one defect, 7.1 Å from its images. Its size is fixed, as are the atoms at its second boundary, 13.3 Å away. The perfect crystal's cell has 128 sites, and meshes that are about as dense. A learned potential proposed the defect's forms and the hops between them, some of several atoms at once, within about 4.5 Å of the boundary. An optimiser of ours then relaxed on r²SCAN's forces the forms that might be lowest, and the forms and saddles of the lowest routes, aiming at 0.03 eV/Å, on 4 k-points and with a Gaussian smearing of 0.25 eV. Those runs had no spin. Hops in which atoms pass from site to site in a ring round the cell were left out. Each relaxed hop was traced from end to end, in steps that move no atom by more than about 1 Å, so a short one may have no points but its ends and its top. No frequencies were calculated. Each energy is a single point on 23 k-points, with a search for lower electronic states, extrapolated from a smearing of 0.15 eV. There the program solves a few k-points and interpolates to the rest, and the search's trials take a coarser mesh. The other methods are such single points on r²SCAN's deciding structures, on 23 k-points, scaled to their own volume of W: PBEsol (330 eV, lengths × 0.9952) and RPBE (330 eV, lengths × 1.0091). Lengths, charges and moments are r²SCAN's. A route is a chain of hops that carries the defect on without end, at least partly along the named direction, and its migration barrier is its highest point over that defect's lowest form. An activation energy adds the cost of forming that defect, with the host's atoms taken from or given to the perfect crystal.", "known_errors": "In random cases without a gap, a second search, twice as hard and on another potential, changed the easiest direction's value by 0.03 eV on average (2% of the mean value), and by over 0.1 eV in 4 of 32, and the other direction's by 0.02 eV on average (1% of the mean value), and by over 0.1 eV in 3 of 32. In tests, mostly of metals' grain boundaries, a new search in a cell of about twice the area changed the easiest direction's value by 0.15 eV on average (8% of the mean value), and by over 0.1 eV in 7 of 12, and the other direction's by 0.13 eV on average (6% of the mean value), and by over 0.1 eV in 3 of 11. One ordered boundary or interface at 0 K isn't a real one, which is more disordered and has many routes.", "lab_check": "This sort missed its lab check, of activation energies in metals. Differences between guests in one metal were off by 0.41 eV, or 148% of their measured size. Differences between metals' self-diffusion were off by 0.50 eV, or 54% of their measured size. Most guests' measurements are of the triple product, which includes segregation, and were compared with the route's top over the guest in the perfect crystal. The median of three of our higher-energy boundaries stood for a polycrystal. Each was taken in its easiest direction, though a real polycrystal needs the harder ones too.", "clean_boundary": {"method": "r²SCAN", "crystal": "bcc", "sigma": 9, "disorientation_deg": 38.94, "energy_J_m2": 2.921, "excess_volume_A": 0.24, "work_of_separation_J_m2": 4.91, "roomiest_hole_radius_A": 2.18, "roomiest_hole_radius_in_the_bulk_A": 1.77, "repeat_in_coincidence_cells": 3, "found_by": "A search of 2,034 trials on interatomic potentials, ranked by the learned PET-MAD, varied the grains' slide, the boundary's number of atoms and its repeat, at the crystal's composition. r²SCAN relaxed the lowest candidates, and this is the lowest of those that ended soundly, or the simplest that ties with it. Another form lies within 3% of its energy."}, "doubts": ["Some of these results are doubtful; see the notes after them."], "in_the_perfect_crystal": [{"defect": "the W vacancy", "searched": {"PET-MAD": {"starts": 5, "forms": 1, "paths": 2}, "r²SCAN": {"forms": 1, "paths": 1}}, "forms": [{"form": "A", "emptiest_W_site_before_it_was_emptied": {"neighbours_A": {"W": [2.74, 2.74, 2.74, 2.74, 2.74, 2.74, 2.74, 2.74, 3.17, 3.17, 3.17, 3.17, 3.17, 3.17]}, "next_atom_beyond_those_A": 4.48, "Voronoi_volume_A3": 15.9}, "nearest_atom_to_that_site_now_A": 2.72, "over_the_lowest_form_eV": {"r²SCAN": 0.0}}], "formation_energy_eV": {"r²SCAN": 3.56, "PBEsol": 3.39, "RPBE": 3.18}, "main_hops": [{"hop": 1, "between_forms": ["A", "A"], "atoms_that_move_A": [["W", 2.7]], "W_at_the_top": {"neighbours_A": {"W": [2.67, 2.67, 2.67, 2.68, 2.68, 2.68]}, "next_atom_beyond_those_A": 3.37, "Voronoi_volume_A3": 19.6, "Bader_charge_e": 0.11}, "top_over_its_two_ends_eV": {"r²SCAN": [1.92, 1.92]}, "top_over_the_lowest_form_eV": {"r²SCAN": 1.92}}], "lowest_route_in_any_direction": {"hops_in_a_repeat": 1, "repeat_A": 2.74, "highest_hop": 1, "migration_barrier_eV": {"r²SCAN": 1.92, "PBEsol": 1.76, "RPBE": 1.69}}}, {"defect": "the W interstitial", "searched": {"PET-MAD": {"starts": 35, "forms": 3, "paths": 283}, "r²SCAN": {"forms": 3, "paths": 4, "further_tops_looked_at": 34}}, "forms": [{"form": "A", "W_atom_farthest_off_a_site": {"neighbours_A": {"W": [2.24, 2.29, 2.51, 2.64, 2.64, 2.77, 2.77]}, "next_atom_beyond_those_A": 3.02, "Voronoi_volume_A3": 14.1, "from_the_nearest_W_site_A": 1.12, "Bader_charge_e": -0.31}, "host_atoms_well_off_their_sites": 2, "over_the_lowest_form_eV": {"r²SCAN": 0.0}}, {"form": "B", "W_atom_farthest_off_a_site": {"neighbours_A": {"W": [2.23, 2.29, 2.51, 2.63, 2.64, 2.77, 2.78]}, "next_atom_beyond_those_A": 3.04, "Voronoi_volume_A3": 14.1, "from_the_nearest_W_site_A": 1.12, "Bader_charge_e": -0.31}, "host_atoms_well_off_their_sites": 2, "over_the_lowest_form_eV": {"r²SCAN": 0.0}}, {"form": "C", "W_atom_farthest_off_a_site": {"neighbours_A": {"W": [2.23, 2.29, 2.51, 2.63, 2.65, 2.76, 2.78]}, "next_atom_beyond_those_A": 3.02, "Voronoi_volume_A3": 14.1, "from_the_nearest_W_site_A": 1.12, "Bader_charge_e": -0.31}, "host_atoms_well_off_their_sites": 2, "over_the_lowest_form_eV": {"r²SCAN": 0.0}}], "formation_energy_eV": {"r²SCAN": 11.02, "PBEsol": 10.66, "RPBE": 10.24}, "main_hops": [{"hop": 1, "between_forms": ["C", "C"], "atoms_that_move_A": [["W", 1.17], ["W", 1.17], ["W", 0.89], ["W", 0.89]], "W_at_the_top": {"neighbours_A": {"W": [2.27, 2.27, 2.57, 2.57, 2.7, 2.7, 2.83, 2.84]}, "next_atom_beyond_those_A": 3.3, "Voronoi_volume_A3": 14.1, "Bader_charge_e": -0.35}, "top_over_its_two_ends_eV": {"r²SCAN": [0.07, 0.07]}, "top_over_the_lowest_form_eV": {"r²SCAN": 0.07}}], "lowest_route_in_any_direction": {"hops_in_a_repeat": 2, "repeat_A": 10.98, "highest_hop": 1, "migration_barrier_eV": {"r²SCAN": 0.07, "PBEsol": 0.03, "RPBE": 0.05}}}], "at_the_boundary": [{"defect": "the W vacancy", "searched": {"PET-MAD": {"starts": 80, "forms": 76, "paths": 583}, "r²SCAN": {"forms": 28, "paths": 23, "further_tops_looked_at": 89}}, "forms": [{"form": "A", "emptiest_W_site_before_it_was_emptied": {"height_A": 2.0, "neighbours_A": {"W": [2.51, 2.63, 2.66, 2.67, 2.72, 2.73, 2.77]}, "next_atom_beyond_those_A": 3.08, "Voronoi_volume_A3": 16.1}, "nearest_atom_to_that_site_now_A": 1.62, "host_atoms_well_off_their_sites": 2, "over_the_lowest_form_eV": {"r²SCAN": 0.0}}, {"form": "B", "emptiest_W_site_before_it_was_emptied": {"height_A": 2.02, "neighbours_A": {"W": [2.51, 2.63, 2.66, 2.69, 2.7, 2.74, 2.74, 3.0, 3.08, 3.09, 3.22]}, "next_atom_beyond_those_A": 3.61, "Voronoi_volume_A3": 16.0}, "nearest_atom_to_that_site_now_A": 1.66, "host_atoms_well_off_their_sites": 2, "over_the_lowest_form_eV": {"r²SCAN": 0.01}}, {"form": "C", "emptiest_W_site_before_it_was_emptied": {"height_A": 1.94, "neighbours_A": {"W": [2.66, 2.66, 2.67, 2.67, 2.72, 2.79, 2.8, 2.86, 3.1, 3.12, 3.16, 3.16, 3.31]}, "next_atom_beyond_those_A": 4.37, "Voronoi_volume_A3": 15.9}, "nearest_atom_to_that_site_now_A": 1.55, "host_atoms_well_off_their_sites": 5, "over_the_lowest_form_eV": {"r²SCAN": 0.02}}, {"form": "D", "emptiest_W_site_before_it_was_emptied": {"height_A": 1.93, "neighbours_A": {"W": [2.58, 2.62, 2.71, 2.72, 2.73, 2.73, 2.83, 3.02, 3.1, 3.16, 3.19]}, "next_atom_beyond_those_A": 3.28, "Voronoi_volume_A3": 16.4}, "nearest_atom_to_that_site_now_A": 1.55, "host_atoms_well_off_their_sites": 2, "over_the_lowest_form_eV": {"r²SCAN": 0.04}}, {"form": "E", "emptiest_W_site_before_it_was_emptied": {"height_A": 0.26, "neighbours_A": {"W": [2.5, 2.51, 2.73, 2.8, 2.82, 2.85, 3.01, 3.05]}, "next_atom_beyond_those_A": 3.22, "Voronoi_volume_A3": 17.6}, "nearest_atom_to_that_site_now_A": 2.05, "host_atoms_well_off_their_sites": 1, "over_the_lowest_form_eV": {"r²SCAN": 0.12}}, {"form": "F", "emptiest_W_site_before_it_was_emptied": {"height_A": 0.01, "neighbours_A": {"W": [2.57, 2.58, 2.62, 2.67, 2.79, 2.81, 2.82, 2.86, 3.12, 3.17]}, "next_atom_beyond_those_A": 3.38, "Voronoi_volume_A3": 16.5}, "nearest_atom_to_that_site_now_A": 1.71, "host_atoms_well_off_their_sites": 1, "over_the_lowest_form_eV": {"r²SCAN": 0.19}}, {"form": "G", "emptiest_W_site_before_it_was_emptied": {"height_A": 0.02, "neighbours_A": {"W": [2.56, 2.57, 2.63, 2.66, 2.79, 2.8, 2.82, 2.84, 3.11, 3.14]}, "next_atom_beyond_those_A": 3.4, "Voronoi_volume_A3": 16.4}, "nearest_atom_to_that_site_now_A": 1.42, "host_atoms_well_off_their_sites": 4, "over_the_lowest_form_eV": {"r²SCAN": 0.21}}, {"form": "H", "emptiest_W_site_before_it_was_emptied": {"height_A": 1.89, "neighbours_A": {"W": [2.57, 2.62, 2.68, 2.73, 2.73, 2.76, 2.84, 3.1, 3.16, 3.18, 3.19]}, "next_atom_beyond_those_A": 3.29, "Voronoi_volume_A3": 16.5}, "nearest_atom_to_that_site_now_A": 1.58, "host_atoms_well_off_their_sites": 2, "over_the_lowest_form_eV": {"r²SCAN": 0.37}}, {"form": "I", "emptiest_W_site_before_it_was_emptied": {"height_A": 0.97, "neighbours_A": {"W": [2.51, 2.64, 2.66, 2.74, 2.76, 2.76, 2.84, 2.91, 3.02, 3.03, 3.06, 3.26]}, "next_atom_beyond_those_A": 4.0, "Voronoi_volume_A3": 15.8}, "nearest_atom_to_that_site_now_A": 1.88, "over_the_lowest_form_eV": {"r²SCAN": 0.53}}, {"form": "J", "emptiest_W_site_before_it_was_emptied": {"height_A": 0.01, "neighbours_A": {"W": [2.57, 2.58, 2.62, 2.67, 2.79, 2.81, 2.82, 2.86, 3.12, 3.17]}, "next_atom_beyond_those_A": 3.38, "Voronoi_volume_A3": 16.5}, "nearest_atom_to_that_site_now_A": 1.66, "host_atoms_well_off_their_sites": 2, "over_the_lowest_form_eV": {"r²SCAN": 0.69}}, {"form": "K", "emptiest_W_site_before_it_was_emptied": {"height_A": 0.01, "neighbours_A": {"W": [2.56, 2.57, 2.65, 2.66, 2.74, 2.74, 2.74, 2.75]}, "next_atom_beyond_those_A": 3.11, "Voronoi_volume_A3": 15.7}, "nearest_atom_to_that_site_now_A": 1.99, "over_the_lowest_form_eV": {"r²SCAN": 0.69}}, {"form": "L", "emptiest_W_site_before_it_was_emptied": {"height_A": 0.02, "neighbours_A": {"W": [2.56, 2.57, 2.63, 2.66, 2.79, 2.8, 2.82, 2.84, 3.11, 3.14]}, "next_atom_beyond_those_A": 3.4, "Voronoi_volume_A3": 16.4}, "nearest_atom_to_that_site_now_A": 1.66, "host_atoms_well_off_their_sites": 2, "over_the_lowest_form_eV": {"r²SCAN": 0.7}}, {"form": "M", "emptiest_W_site_before_it_was_emptied": {"height_A": 0.02, "neighbours_A": {"W": [2.56, 2.57, 2.63, 2.66, 2.79, 2.8, 2.82, 2.84, 3.11, 3.14]}, "next_atom_beyond_those_A": 3.4, "Voronoi_volume_A3": 16.4}, "nearest_atom_to_that_site_now_A": 1.56, "host_atoms_well_off_their_sites": 2, "over_the_lowest_form_eV": {"r²SCAN": 0.72}}, {"form": "N", "emptiest_W_site_before_it_was_emptied": {"height_A": 0.01, "neighbours_A": {"W": [2.57, 2.58, 2.62, 2.67, 2.79, 2.81, 2.82, 2.86, 3.12, 3.17]}, "next_atom_beyond_those_A": 3.38, "Voronoi_volume_A3": 16.5}, "nearest_atom_to_that_site_now_A": 1.58, "host_atoms_well_off_their_sites": 2, "over_the_lowest_form_eV": {"r²SCAN": 0.72}}, {"form": "O", "emptiest_W_site_before_it_was_emptied": {"height_A": 0.23, "neighbours_A": {"W": [2.51, 2.51, 2.72, 2.8, 2.81, 2.88, 3.02, 3.06]}, "next_atom_beyond_those_A": 3.22, "Voronoi_volume_A3": 17.7}, "nearest_atom_to_that_site_now_A": 1.44, "host_atoms_well_off_their_sites": 3, "over_the_lowest_form_eV": {"r²SCAN": 0.74}}, {"form": "P", "emptiest_W_site_before_it_was_emptied": {"height_A": 0.02, "neighbours_A": {"W": [2.56, 2.57, 2.63, 2.66, 2.79, 2.8, 2.82, 2.84, 3.11, 3.14]}, "next_atom_beyond_those_A": 3.4, "Voronoi_volume_A3": 16.4}, "nearest_atom_to_that_site_now_A": 1.61, "host_atoms_well_off_their_sites": 3, "over_the_lowest_form_eV": {"r²SCAN": 0.75}}], "main_hops": [{"hop": 1, "between_forms": ["J", "O"], "atoms_that_move_A": [["W", 1.02], ["W", 0.82]], "W_at_the_top": {"height_A": 0.12, "neighbours_A": {"W": [2.48, 2.56, 2.63]}, "next_atom_beyond_those_A": 2.91, "Voronoi_volume_A3": 18.7, "Bader_charge_e": 0.11}, "top_over_its_two_ends_eV": {"r²SCAN": [0.08, 0.03]}, "top_over_the_lowest_form_eV": {"r²SCAN": 0.77}}, {"hop": 2, "between_forms": ["P", "L"], "atoms_that_move_A": [["W", 0.88]], "W_at_the_top": {"height_A": 0.15, "neighbours_A": {"W": [2.47, 2.55, 2.64]}, "next_atom_beyond_those_A": 2.96, "Voronoi_volume_A3": 18.8, "Bader_charge_e": 0.09}, "top_over_its_two_ends_eV": {"r²SCAN": [0.02, 0.07]}, "top_over_the_lowest_form_eV": {"r²SCAN": 0.78}}, {"hop": 3, "between_forms": ["M", "K"], "atoms_that_move_A": [["W", 1.01], ["W", 0.81]], "W_at_the_top": {"height_A": 0.15, "neighbours_A": {"W": [2.47, 2.55, 2.62]}, "next_atom_beyond_those_A": 2.96, "Voronoi_volume_A3": 18.9, "Bader_charge_e": 0.1}, "top_over_its_two_ends_eV": {"r²SCAN": [0.07, 0.1]}, "top_over_the_lowest_form_eV": {"r²SCAN": 0.79}}, {"hop": 4, "between_forms": ["J", "K"], "atoms_that_move_A": [["W", 1.74], ["W", 1.72]], "W_at_the_top": {"height_A": 0.2, "neighbours_A": {"W": [2.5, 2.5, 2.66]}, "next_atom_beyond_those_A": 2.97, "Voronoi_volume_A3": 19.0, "Bader_charge_e": 0.1}, "top_over_its_two_ends_eV": {"r²SCAN": [0.11, 0.11]}, "top_over_the_lowest_form_eV": {"r²SCAN": 0.8}}, {"hop": 5, "between_forms": ["I", "B"], "atoms_that_move_A": [["W", 1.46], ["W", 1.32]], "W_at_the_top": {"height_A": 0.17, "neighbours_A": {"W": [2.64, 2.66, 2.67, 2.84, 2.94, 3.09, 3.14, 3.14, 3.29]}, "next_atom_beyond_those_A": 3.37, "Voronoi_volume_A3": 19.4, "Bader_charge_e": 0.12}, "top_over_its_two_ends_eV": {"r²SCAN": [0.31, 0.83]}, "top_over_the_lowest_form_eV": {"r²SCAN": 0.84}}, {"hop": 6, "between_forms": ["B", "N"], "atoms_that_move_A": [["W", 1.5], ["W", 1.35], ["W", 0.87]], "W_at_the_top": {"height_A": 1.81, "neighbours_A": {"W": [2.65, 2.71, 2.71, 2.76, 2.77, 2.78, 2.8, 3.08, 3.14, 3.19, 3.22]}, "next_atom_beyond_those_A": 3.48, "Voronoi_volume_A3": 17.7, "Bader_charge_e": -0.01}, "top_over_its_two_ends_eV": {"r²SCAN": [0.87, 0.16]}, "top_over_the_lowest_form_eV": {"r²SCAN": 0.88}}, {"hop": 7, "between_forms": ["N", "F"], "atoms_that_move_A": [["W", 1.28], ["W", 0.85]], "W_at_the_top": {"height_A": 0.11, "neighbours_A": {"W": [2.51, 2.62, 2.68, 2.77, 2.79, 2.81]}, "next_atom_beyond_those_A": 3.15, "Voronoi_volume_A3": 19.2, "Bader_charge_e": 0.03}, "top_over_its_two_ends_eV": {"r²SCAN": [0.17, 0.7]}, "top_over_the_lowest_form_eV": {"r²SCAN": 0.89}}, {"hop": 8, "between_forms": ["I", "D"], "atoms_that_move_A": [["W", 2.67], ["W", 1.05], ["W", 0.92]], "W_at_the_top": {"height_A": 1.48, "neighbours_A": {"W": [2.48, 2.49, 2.5, 2.65, 2.74]}, "next_atom_beyond_those_A": 3.3, "Voronoi_volume_A3": 18.6, "Bader_charge_e": -0.06}, "top_over_its_two_ends_eV": {"r²SCAN": [1.26, 1.75]}, "top_over_the_lowest_form_eV": {"r²SCAN": 1.79}}], "lowest_route_along_[1-10]": {"hops_in_a_repeat": 6, "repeat_A": {"[1-10]": 13.44, "[11-4]": 0.0}, "highest_hop": 4, "migration_barrier_eV": {"r²SCAN": 0.8, "PBEsol": 0.79, "RPBE": 0.71}}, "lowest_route_along_[11-4]": {"hops_in_a_repeat": 5, "repeat_A": {"[1-10]": 2.24, "[11-4]": 6.72}, "highest_hop": 8, "migration_barrier_eV": {"r²SCAN": 1.79, "PBEsol": 1.76, "RPBE": 1.61}}}, {"defect": "the W interstitial", "searched": {"PET-MAD": {"starts": 284, "forms": 75, "paths": 843}, "r²SCAN": {"forms": 9, "paths": 9, "further_tops_looked_at": 22}}, "forms": [{"form": "A", "W_atom_farthest_off_a_site": {"height_A": 0.41, "neighbours_A": {"W": [2.6, 2.69, 2.7, 2.73, 2.73, 2.74, 2.74, 2.83, 3.16, 3.17, 3.17, 3.21]}, "next_atom_beyond_those_A": 3.94, "Voronoi_volume_A3": 16.2, "from_the_nearest_W_site_A": 1.41, "Bader_charge_e": -0.16}, "host_atoms_well_off_their_sites": 7, "over_the_lowest_form_eV": {"r²SCAN": 0.0}}, {"form": "B", "W_atom_farthest_off_a_site": {"height_A": 0.41, "neighbours_A": {"W": [2.59, 2.67, 2.68, 2.73, 2.74, 2.74, 2.74, 2.85, 3.15, 3.17, 3.17, 3.23]}, "next_atom_beyond_those_A": 3.96, "Voronoi_volume_A3": 16.1, "from_the_nearest_W_site_A": 1.43, "Bader_charge_e": -0.16}, "host_atoms_well_off_their_sites": 6, "over_the_lowest_form_eV": {"r²SCAN": 0.99}}, {"form": "C", "W_atom_farthest_off_a_site": {"height_A": 0.26, "neighbours_A": {"W": [2.44, 2.48, 2.51, 2.57]}, "next_atom_beyond_those_A": 2.85, "Voronoi_volume_A3": 15.7, "from_the_nearest_W_site_A": 1.47, "Bader_charge_e": -0.14}, "host_atoms_well_off_their_sites": 2, "over_the_lowest_form_eV": {"r²SCAN": 1.4}}, {"form": "D", "W_atom_farthest_off_a_site": {"height_A": 0.93, "neighbours_A": {"W": [2.43, 2.44, 2.45, 2.63, 2.71, 2.75, 2.9, 2.92, 2.95, 3.02, 3.03]}, "next_atom_beyond_those_A": 3.73, "Voronoi_volume_A3": 14.5, "from_the_nearest_W_site_A": 1.75, "Bader_charge_e": -0.21}, "host_atoms_well_off_their_sites": 5, "over_the_lowest_form_eV": {"r²SCAN": 1.55}}, {"form": "E", "W_atom_farthest_off_a_site": {"height_A": 0.02, "neighbours_A": {"W": [2.53, 2.53, 2.53, 2.54, 2.59, 2.62, 3.02, 3.06, 3.06, 3.08]}, "next_atom_beyond_those_A": 3.77, "Voronoi_volume_A3": 16.0, "from_the_nearest_W_site_A": 1.95, "Bader_charge_e": -0.12}, "host_atoms_well_off_their_sites": 2, "over_the_lowest_form_eV": {"r²SCAN": 1.77}}, {"form": "F", "W_atom_farthest_off_a_site": {"height_A": 1.33, "neighbours_A": {"W": [2.5, 2.55, 2.59, 2.64, 2.71, 2.74, 2.82, 3.06, 3.09, 3.1, 3.25, 3.25]}, "next_atom_beyond_those_A": 3.77, "Voronoi_volume_A3": 15.8, "from_the_nearest_W_site_A": 1.53, "Bader_charge_e": 0.01}, "host_atoms_well_off_their_sites": 7, "over_the_lowest_form_eV": {"r²SCAN": 2.29}}, {"form": "G", "W_atom_farthest_off_a_site": {"height_A": 0.05, "neighbours_A": {"W": [2.43, 2.6, 2.61, 2.7, 2.71, 2.84, 2.86, 3.02, 3.07, 3.07]}, "next_atom_beyond_those_A": 3.36, "Voronoi_volume_A3": 16.3, "from_the_nearest_W_site_A": 1.39, "Bader_charge_e": 0.02}, "host_atoms_well_off_their_sites": 7, "over_the_lowest_form_eV": {"r²SCAN": 2.43}}, {"form": "H", "W_atom_farthest_off_a_site": {"height_A": 0.98, "neighbours_A": {"W": [2.39, 2.43, 2.51, 2.6, 2.74, 2.77, 2.9, 2.94, 3.0]}, "next_atom_beyond_those_A": 3.08, "Voronoi_volume_A3": 14.8, "from_the_nearest_W_site_A": 1.85, "Bader_charge_e": -0.25}, "host_atoms_well_off_their_sites": 4, "over_the_lowest_form_eV": {"r²SCAN": 2.52}}, {"form": "I", "W_atom_farthest_off_a_site": {"height_A": 0.0, "neighbours_A": {"W": [2.52, 2.53, 2.56, 2.56, 2.58, 2.62]}, "next_atom_beyond_those_A": 2.97, "Voronoi_volume_A3": 15.8, "from_the_nearest_W_site_A": 1.41, "Bader_charge_e": -0.13}, "host_atoms_well_off_their_sites": 4, "over_the_lowest_form_eV": {"r²SCAN": 2.59}}], "main_hops": [{"hop": 1, "between_forms": ["G", "B"], "atoms_that_move_A": [["W", 1.41], ["W", 1.15], ["W", 1.08]], "W_at_the_top": {"height_A": 0.57, "neighbours_A": {"W": [2.66, 2.69, 2.7, 2.71, 2.74, 2.78, 2.88, 3.03, 3.13, 3.21, 3.3, 3.44, 3.46]}, "next_atom_beyond_those_A": 4.18, "Voronoi_volume_A3": 17.5, "Bader_charge_e": 0.03}, "top_over_its_two_ends_eV": {"r²SCAN": [0.19, 1.63]}, "top_over_the_lowest_form_eV": {"r²SCAN": 2.62}}, {"hop": 2, "between_forms": ["F", "G"], "atoms_that_move_A": [["W", 1.23], ["W", 1.14]], "W_at_the_top": {"height_A": 1.49, "neighbours_A": {"W": [2.49, 2.5, 2.6, 2.77, 2.89, 2.89, 2.93, 3.02]}, "next_atom_beyond_those_A": 3.16, "Voronoi_volume_A3": 16.7, "Bader_charge_e": 0.06}, "top_over_its_two_ends_eV": {"r²SCAN": [0.41, 0.27]}, "top_over_the_lowest_form_eV": {"r²SCAN": 2.7}}, {"hop": 3, "between_forms": ["I", "A"], "atoms_that_move_A": [["W", 1.9], ["W", 1.31], ["W", 1.27], ["W", 1.22], ["W", 0.82]], "W_at_the_top": {"height_A": 0.0, "neighbours_A": {"W": [2.51, 2.53, 2.58, 2.64, 2.69, 2.73, 2.96, 2.96]}, "next_atom_beyond_those_A": 3.25, "Voronoi_volume_A3": 16.4, "Bader_charge_e": -0.05}, "top_over_its_two_ends_eV": {"r²SCAN": [0.13, 2.71]}, "top_over_the_lowest_form_eV": {"r²SCAN": 2.71}}, {"hop": 4, "between_forms": ["H", "F"], "atoms_that_move_A": [["W", 1.75], ["W", 1.54], ["W", 1.21], ["W", 1.17], ["W", 1.0]], "W_at_the_top": {"height_A": 0.33, "neighbours_A": {"W": [2.57, 2.66, 2.71, 2.75, 2.84, 2.84, 2.99, 3.05, 3.15, 3.25]}, "next_atom_beyond_those_A": 3.32, "Voronoi_volume_A3": 17.6, "Bader_charge_e": 0.06}, "top_over_its_two_ends_eV": {"r²SCAN": [0.27, 0.5]}, "top_over_the_lowest_form_eV": {"r²SCAN": 2.79}}], "lowest_route_along_[1-10]": {"hops_in_a_repeat": 7, "repeat_A": {"[1-10]": 2.24, "[11-4]": 6.72}, "highest_hop": 4, "migration_barrier_eV": {"r²SCAN": 2.79, "PBEsol": 2.52, "RPBE": 2.4}}, "lowest_route_along_[11-4]": {"hops_in_a_repeat": 7, "repeat_A": {"[1-10]": 2.24, "[11-4]": 6.72}, "highest_hop": 4, "migration_barrier_eV": {"r²SCAN": 2.79, "PBEsol": 2.52, "RPBE": 2.4}}}], "result": {"in the perfect crystal": {"carried_in_r²SCAN_by": "the W vacancy", "activation_energy_eV": {"r²SCAN": 5.49, "PBEsol": 5.15, "RPBE": 4.87}}, "along [1-10]": {"carried_in_r²SCAN_by": "the W vacancy", "activation_energy_eV": {"r²SCAN": 1.6, "PBEsol": 1.55, "RPBE": 1.47}}, "along [11-4]": {"carried_in_r²SCAN_by": "the W vacancy", "activation_energy_eV": {"r²SCAN": 2.59, "PBEsol": 2.52, "RPBE": 2.37}}, "easiest_direction_less_the_perfect_crystal_eV": {"r²SCAN": -3.89, "PBEsol": -3.59, "RPBE": -3.41}, "agreement": "The methods agree on the sign. In r²SCAN, PBEsol and RPBE the activation energy is lower along the boundary. They span 0.48 eV, or 12% of the largest.", "log10_rates": {"about": "The common logarithm of (kT/h) exp(−E/kT), per second, with that activation energy as E. The prefactor is assumed, and entropies and correlation are left out, so it may be off by a few powers of ten.", "at_100_C": {"easiest direction": {"r²SCAN": -8.7, "PBEsol": -8.0, "RPBE": -7.0, "spread": 1.7}, "perfect crystal": {"r²SCAN": -61.3, "PBEsol": -56.7, "RPBE": -52.9, "spread": 8.4}}, "at_400_C": {"easiest direction": {"r²SCAN": 1.2, "PBEsol": 1.5, "RPBE": 2.1, "spread": 0.9}, "perfect crystal": {"r²SCAN": -28.0, "PBEsol": -25.4, "RPBE": -23.3, "spread": 4.7}}}}, "structures": {"of": "the W vacancy, at the boundary, relaxed in r²SCAN", "cell_A": [[11.2041, -6.7224, 0.0], [2.2408, 6.7224, 0.0], [0.0, 0.0, 26.5355]], "boundary_at_z_A": 13.27, "symbols": "W W W W W W W W W W W W W W W W W W W W W W W W W W W W W W W W W W W W W W W W W W W W W W W W W W W W W W W W W W W W W W W W W W W W W W W W W W W W W W W W W W W W W W W W W W W W W W W W W W W W W W W W W W W W W W W W W W W W W W W W W W W W W W W W W W W W W W W W W W W W W W W W W W W", "lowest_form_A": [[1.91, 5.36, 0.0], [10.33, -1.67, 0.23], [5.7, 3.0, 0.77], [1.04, 2.96, 0.8], [7.98, -3.82, 0.98], [3.44, 1.23, 1.16], [7.95, 1.4, 1.28], [10.16, -5.34, 1.3], [5.78, 0.05, 1.89], [1.16, 0.06, 1.93], [3.32, 0.08, 24.6], [12.12, 0.03, 24.6], [9.99, 1.42, 25.21], [5.56, 1.39, 25.25], [1.02, 1.23, 25.32], [9.93, -3.83, 25.56], [7.91, 3.0, 25.69], [3.28, 2.98, 25.76], [7.58, -1.69, 26.28], [4.79, -1.35, 26.51], [4.48, 5.33, 26.53], [10.19, 0.1, 2.03], [3.46, -1.48, 2.45], [7.98, -1.48, 2.45], [12.37, -1.49, 2.52], [3.44, 3.76, 2.75], [5.71, -2.97, 2.83], [10.16, -2.98, 2.95], [5.68, 2.28, 3.44], [1.21, 2.28, 3.47], [7.92, -4.46, 3.55], [3.45, 0.8, 3.96], [7.92, 0.81, 4.01], [10.17, -5.93, 4.05], [5.69, -0.71, 4.52], [3.44, 6.0, 4.53], [10.16, -0.71, 4.6], [5.68, 4.52, 5.03], [7.92, -2.18, 5.08], [12.4, -2.2, 5.08], [3.44, 3.04, 5.55], [7.91, 3.05, 5.57], [10.16, -3.68, 5.62], [5.67, 1.56, 6.11], [1.2, 1.56, 6.12], [10.15, 1.56, 6.15], [3.43, 0.07, 6.62], [7.9, 0.06, 6.66], [12.39, 0.06, 6.67], [5.66, -1.42, 7.15], [3.43, 5.29, 7.15], [10.14, -1.43, 7.21], [5.67, 3.81, 7.7], [7.9, -2.92, 7.75], [12.38, -2.92, 7.73], [7.9, 2.33, 8.24], [3.43, 2.32, 8.22], [10.14, -4.4, 8.25], [5.66, 0.84, 8.79], [1.18, 0.85, 8.74], [10.13, 0.84, 8.78], [3.45, -0.64, 9.26], [7.87, -0.67, 9.28], [12.36, -0.68, 9.3], [3.42, 4.59, 9.72], [5.65, -2.07, 9.76], [10.13, -2.17, 9.86], [5.66, 3.09, 10.4], [1.19, 3.07, 10.5], [7.86, -3.65, 10.51], [7.84, 1.58, 10.83], [3.47, 1.59, 10.82], [10.12, -5.18, 10.82], [5.58, 0.5, 12.77], [10.03, 0.01, 11.34], [1.24, 0.06, 11.31], [3.47, -1.13, 12.14], [7.73, -1.11, 12.15], [12.33, -1.16, 12.1], [3.42, 4.01, 12.22], [5.6, -2.65, 12.21], [10.09, -3.01, 12.45], [7.92, 1.9, 13.52], [8.76, -5.35, 13.25], [11.4, -5.37, 13.26], [3.17, 1.87, 13.5], [7.78, -3.02, 14.03], [12.34, -3.01, 14.04], [5.57, 3.51, 13.95], [10.06, -1.39, 14.48], [5.54, -1.62, 14.58], [3.35, 5.18, 14.54], [7.77, -0.13, 15.09], [12.31, -0.13, 15.16], [3.32, -0.18, 15.06], [10.01, 1.42, 15.71], [5.54, 1.36, 15.55], [1.11, 1.4, 15.72], [10.04, -3.81, 16.02], [7.76, 2.88, 16.14], [3.33, 2.89, 16.13], [7.8, -2.32, 16.69], [12.27, -2.33, 16.71], [5.54, 4.37, 16.68], [10.03, -0.84, 17.21], [5.54, -0.84, 17.2], [3.32, 5.87, 17.23], [7.77, 0.67, 17.74], [10.03, -6.04, 17.76], [3.32, 0.66, 17.75], [7.78, -4.55, 18.27], [5.53, 2.16, 18.26], [1.07, 2.17, 18.29], [10.03, -3.06, 18.78], [5.53, -3.05, 18.79], [3.3, 3.66, 18.82], [7.78, -1.56, 19.32], [12.26, -1.56, 19.35], [3.29, -1.56, 19.34], [10.02, -0.06, 19.85], [5.53, -0.06, 19.86], [1.06, -0.06, 19.88], [7.77, 1.45, 20.38], [10.02, -5.28, 20.39], [3.29, 1.44, 20.4], [7.77, -3.78, 20.91], [1.05, 2.94, 20.96], [5.53, 2.95, 20.94], [5.53, -2.28, 21.43], [10.01, -2.29, 21.45], [3.29, 4.43, 21.47], [7.77, -0.78, 21.93], [12.24, -0.82, 21.99], [3.28, -0.8, 21.99], [10.0, 0.72, 22.48], [5.52, 0.76, 22.5], [1.04, 0.72, 22.54], [10.01, -4.54, 23.0], [7.76, 2.23, 23.02], [3.28, 2.23, 23.06], [7.77, -3.02, 23.56], [12.22, -3.04, 23.72], [5.53, 3.73, 23.73], [5.57, -1.5, 23.99], [9.94, -1.52, 24.07], [3.25, 5.19, 24.08], [7.78, 0.09, 24.52]], "top_of_the_easiest_route_A": [[1.91, 5.36, 0.0], [10.33, -1.67, 0.23], [5.7, 3.0, 0.77], [1.04, 2.96, 0.8], [7.98, -3.82, 0.98], [3.44, 1.23, 1.16], [7.95, 1.4, 1.28], [10.16, -5.34, 1.3], [5.78, 0.05, 1.89], [1.16, 0.06, 1.93], [3.32, 0.08, 24.6], [12.12, 0.03, 24.6], [9.99, 1.42, 25.21], [5.56, 1.39, 25.25], [1.02, 1.23, 25.32], [9.93, -3.83, 25.56], [7.91, 3.0, 25.69], [3.28, 2.98, 25.76], [7.58, -1.69, 26.28], [4.79, -1.35, 26.51], [4.48, 5.33, 26.53], [10.18, 0.08, 2.03], [3.46, -1.5, 2.45], [7.98, -1.5, 2.44], [12.37, -1.5, 2.52], [3.44, 3.73, 2.75], [5.7, -2.99, 2.83], [10.16, -3.0, 2.95], [5.67, 2.25, 3.44], [1.21, 2.25, 3.47], [7.92, -4.48, 3.54], [3.45, 0.77, 3.97], [7.92, 0.77, 4.02], [10.18, -5.96, 4.04], [5.69, -0.76, 4.52], [3.44, 5.95, 4.54], [10.15, -0.74, 4.59], [5.67, 4.47, 5.04], [7.91, -2.23, 5.07], [12.4, -2.25, 5.08], [3.43, 2.99, 5.55], [7.91, 3.0, 5.57], [10.16, -3.73, 5.61], [5.67, 1.5, 6.09], [1.2, 1.5, 6.12], [10.15, 1.51, 6.15], [3.43, -0.0, 6.62], [7.9, 0.01, 6.66], [12.4, 0.01, 6.66], [5.66, -1.5, 7.17], [3.42, 5.22, 7.17], [10.15, -1.49, 7.19], [5.66, 3.73, 7.71], [7.89, -2.99, 7.74], [12.4, -2.99, 7.72], [7.89, 2.24, 8.24], [3.42, 2.25, 8.22], [10.14, -4.47, 8.24], [5.64, 0.75, 8.72], [1.19, 0.77, 8.75], [10.13, 0.78, 8.77], [3.39, -0.76, 9.28], [7.9, -0.77, 9.29], [12.38, -0.75, 9.28], [3.42, 4.49, 9.84], [5.63, -2.26, 9.82], [10.14, -2.21, 9.78], [5.62, 2.99, 10.42], [1.19, 3.0, 10.45], [7.85, -3.73, 10.51], [7.82, 1.47, 10.84], [3.43, 1.5, 10.83], [10.14, -5.21, 10.81], [5.65, -0.15, 11.28], [10.18, 0.0, 11.39], [1.11, -0.02, 11.38], [3.35, -1.25, 12.08], [7.91, -1.31, 12.05], [12.38, -1.38, 12.01], [3.42, 3.68, 12.49], [5.51, -3.08, 12.47], [10.12, -2.87, 12.32], [5.28, 1.47, 13.12], [8.96, 1.35, 13.24], [10.01, -5.08, 13.47], [2.2, 1.4, 13.26], [7.89, -3.08, 14.03], [12.21, -3.05, 14.06], [5.61, 3.8, 14.12], [10.01, -1.39, 14.52], [5.6, -1.39, 14.52], [3.36, 5.42, 14.47], [7.78, -0.04, 15.12], [12.26, -0.13, 15.23], [3.38, -0.01, 15.12], [10.08, 1.47, 15.68], [5.58, 1.51, 15.73], [1.03, 1.47, 15.68], [10.03, -3.76, 16.14], [7.83, 2.99, 16.06], [3.3, 3.0, 16.02], [7.8, -2.25, 16.68], [12.28, -2.28, 16.71], [5.56, 4.5, 16.73], [10.02, -0.78, 17.23], [5.55, -0.76, 17.23], [3.33, 5.95, 17.23], [7.8, 0.76, 17.76], [10.03, -6.0, 17.79], [3.3, 0.77, 17.76], [7.79, -4.49, 18.28], [5.54, 2.26, 18.28], [1.07, 2.23, 18.29], [10.03, -3.0, 18.8], [5.55, -2.99, 18.78], [3.3, 3.73, 18.8], [7.78, -1.5, 19.33], [12.27, -1.52, 19.35], [3.3, -1.49, 19.34], [10.02, -0.01, 19.86], [5.54, 0.01, 19.86], [1.06, -0.01, 19.88], [7.77, 1.51, 20.38], [10.02, -5.24, 20.4], [3.3, 1.5, 20.41], [7.78, -3.74, 20.92], [1.06, 2.98, 20.96], [5.53, 3.0, 20.95], [5.53, -2.23, 21.43], [10.02, -2.25, 21.46], [3.29, 4.47, 21.47], [7.77, -0.74, 21.94], [12.24, -0.78, 21.99], [3.29, -0.76, 21.99], [10.0, 0.76, 22.48], [5.53, 0.79, 22.5], [1.04, 0.75, 22.54], [10.01, -4.51, 23.01], [7.76, 2.26, 23.02], [3.28, 2.26, 23.06], [7.77, -3.0, 23.57], [12.22, -3.02, 23.73], [5.53, 3.75, 23.73], [5.57, -1.48, 23.99], [9.94, -1.51, 24.08], [3.26, 5.21, 24.08], [7.78, 0.1, 24.52]]}, "notes_on_the_results": {"doubts": ["For the W interstitial, at the boundary: in this narrow cell it can travel through its periodic image, by a closed row of displaced atoms or by leaving a part of itself behind, which is no lone defect's route. Such forms, and the hops whose proposed paths do so, were set aside. ", "For the W interstitial, at the boundary: its highest hop along [1-10] moves 5 atoms at once, by 6.7 Å in all, in a cell only 7.1 Å wide, so its barrier may depend on that width.", "For the W interstitial, at the boundary: its highest hop along [11-4] moves 5 atoms at once, by 6.7 Å in all, in a cell only 7.1 Å wide, so its barrier may depend on that width."]}, "run_times": ["search for forms and paths on the learned potential PET-MAD, 5 runs (129 to 149 atoms): 28 to 5,166 s each on 16 vCPUs (AMD EPYC, AMD EPYC 9755, Intel Xeon).", "r²SCAN relaxations of forms, paths and saddles in the DFT code, 98 runs (127 to 149 atoms): 114 to 4,316 s each on 8 vCPUs (AMD EPYC, AMD EPYC 9755, Intel Xeon).", "search for forms and paths on the learned potential PET-MAD, 48 runs (127 to 149 atoms): 2 to 5,157 s each on 8 vCPUs (AMD EPYC, AMD EPYC 9755, Intel Xeon).", "r²SCAN relaxations of forms, paths and saddles in the DFT code, 48 runs (129 to 147 atoms): 9 to 138 s each on one H100.", "force constants on the learned potential PET-MAD, from which DFT's optimiser starts, 16 runs (129 to 147 atoms): 36 to 109 s each on 8 vCPUs (AMD EPYC, AMD EPYC 9755).", "r²SCAN single point, with a search for lower electronic states, in the DFT code, 39 runs (129 to 149 atoms): 32 to 50 s each on one H100.", "PBEsol stresses of the perfect crystal, for its lattice, in the DFT code (1 atoms): 4 s on 16 vCPUs (AMD EPYC).", "PBEsol single point, with a search for lower electronic states, in the DFT code, 9 runs (129 to 149 atoms): 17 to 34 s each on one H100.", "RPBE stresses of the perfect crystal, for its lattice, in the DFT code (1 atoms): 5 s on 16 vCPUs (AMD EPYC).", "RPBE single point, with a search for lower electronic states, in the DFT code, 10 runs (127 to 149 atoms): 14 to 28 s each on one H100.", "r²SCAN single point, with a search for lower electronic states, in the DFT code, 2 runs (128 to 148 atoms): 241 to 828 s each on 16 vCPUs (AMD EPYC).", "PBEsol single point, with a search for lower electronic states, in the DFT code, 2 runs (128 to 148 atoms): 88 to 522 s each on 16 vCPUs (AMD EPYC, Intel Xeon).", "RPBE single point, with a search for lower electronic states, in the DFT code, 2 runs (128 to 148 atoms): 81 to 412 s each on 16 vCPUs (AMD EPYC, Intel Xeon).", "r²SCAN single point, with a search for lower electronic states, in the DFT code, 4 runs (127 to 129 atoms): 28 to 35 s each on one H200.", "PBEsol single point, with a search for lower electronic states, in the DFT code, 3 runs (127 to 129 atoms): 13 to 17 s each on one H200.", "RPBE single point, with a search for lower electronic states, in the DFT code, 2 runs (129 atoms): 13 to 16 s each on one H200."]}